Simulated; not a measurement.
{"formula": "InAs2Se6", "space_group": "C2/c", "property": "plasma frequency and Fermi velocity", "method": {"name": "r²SCAN+rVV10", "program": "The DFT code and BoltzTraP2 26.3.1", "known_error": "In our tests on 28 metals, its plasma frequencies missed the measured ones by 13% in the median and were mostly too high, most of all in the magnets Fe and FeSn, at 1.7 and 2.6 times the measured."}, "notes": ["The sums over the Fermi surface are at 300 K, without spin–orbit coupling. The plasma frequency is Drude's, unscreened. All electrons are taken to have one mean free path λ, which isn't calculated. Correlations that make electrons heavier are left out."], "caution": "Some of these results are doubtful; see the notes after them.", "values": {"plasma_frequency_eV": 1.06, "rms_fermi_velocity_1e5_m_per_s": 4.16, "resistivity_times_mean_free_path_1e-16_ohm_m2": 201, "lowest_plasma_frequency_eV": 0.13, "highest_plasma_frequency_eV": 1.8, "resistivity_times_mean_free_path_along_best_axis_1e-16_ohm_m2": 70.7, "resistivity_times_mean_free_path_along_worst_axis_1e-16_ohm_m2": null}, "structure": {"cell": {"a": 13.681, "b": 12.244, "c": 7.869, "beta": 123.3}, "sites": [["In", "4e", 0, 0.1503, 0.25], ["As", "8f", 0.1968, 0.4039, 0.4884], ["Se", "8f", 0.0636, 0.4476, 0.9856], ["Se", "8f", 0.1388, 0.2501, 0.5955], ["Se", "8f", 0.1415, 0.0445, 0.1855]], "relaxed_in": "r²SCAN+rVV10", "starting_structure": "a calculated one from the Alexandria database"}, "ground_state": {"method": "r²SCAN+rVV10", "program": "dft", "energy_above_hull_meV_per_atom": 109, "magnetic_order": "none"}, "notes_on_the_results": {"notes": ["The plasma frequency is 1.80 eV along c, 0.31 normal to the bc plane and 0.13 along b, with a root mean square of 1.06. On their own k-mesh, these sums have 0.076 states per eV and atom at the Fermi level.", "The resistivity times λ is 70.7 × 10⁻¹⁶ Ω m² along c, 1500 normal to the bc plane and 8100 along b, with a harmonic mean of 201. A product of over 999 isn't given as a value, since it is only rough, and the k-mesh's noise can make it far too low.", "These figures aren't quite converged: between the two densest k-meshes that were used, the lowest, the middle and the highest plasma frequency differ by 0.00, 0.01 and 0.09 eV, and their root mean square by 5%.", "A plasma frequency under 0.2 eV may be mostly the k-mesh's noise.", "A check of the slopes at some points suggests that the interpolation makes the plasma frequency about 5% too low.", "Its free electrons move almost only along one direction. Such a metal often opens a gap by a Peierls distortion, which needs a larger cell or less symmetry than the relaxation allows.", "In this method it has few carriers, whose number rests on a slight overlap of the bands, so these figures are only rough.", "The remaining notes are on the crystal's structure and ground state.", "The crystal's relaxation moved far from the starting structure.", "The ground state's bands, in r²SCAN+rVV10, touch or overlap only slightly, and that functional can close a real gap."]}, "run_times": {"this_property": ["r²SCAN+rVV10 single point with band energies, 27 runs (18 atoms, 45 k-points): from 21 s (bands at 47 k-points) to 4.5 min (bands at 1,281 k-points) on 16 vCPUs (AMD EPYC), summing to 64 min.", "BoltzTraP2, band interpolation and Boltzmann transport, 5 runs (18 atoms, 4 bands): from 4 s (47 irreducible k-points) to 35 s (2,249 irreducible k-points) on 4 vCPUs (Intel Xeon), summing to 56 s.", "BoltzTraP2, band interpolation and Boltzmann transport, 2 runs (18 atoms, 4 bands): 2.2 min (6,246 irreducible k-points) and 9.6 min (12,804 irreducible k-points) on 32 vCPUs.", "Together these used 23 vCPU-hours."]}}